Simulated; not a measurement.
{"formula": "AgGaCl4", "space_group": "I-4", "property": "band gap under pressure", "method": {"name": "r²SCAN+rVV10, from cells of slightly less and more volume with the shape and atoms relaxed, at 0 K", "program": "dft", "known_error": "In our tests of r²SCAN on nine mostly stiff crystals without moments, the gap's dE/d ln V was on average 1.0 eV from the measured one and its dE/dP 7 meV per GPa, though a soft crystal's error per GPa can be many times that."}, "notes": ["The remaining notes are on the crystal's structure and ground state.", "r²SCAN+rVV10 puts Cu's and Ag's filled d levels too high, so such a compound's gap is typically 1 to 2 eV too narrow, and can close."], "caution": "Some of these results are doubtful; see the notes after them.", "values": {"gap_slope_with_pressure_meV_per_GPa": -76.0, "gap_slope_with_log_volume_eV": 1.0, "least_direct_gap_slope_with_log_volume_eV": 0.95, "hydrostatic_bulk_modulus_GPa": 13.2}, "structure": {"cell": {"a": 5.564, "c": 10.364}, "sites": [["Ag", "2a", 0, 0, 0], ["Ga", "2c", 0, 0.5, 0.25], ["Cl", "8g", 0.2029, 0.2447, 0.368]], "relaxed_in": "r²SCAN+rVV10", "starting_structure": "a calculated one, made by putting other elements into a structure from the Materials Project or the Crystallography Open Database and relaxing it with the learned potential PET-OMat"}, "ground_state": {"method": "r²SCAN+rVV10", "program": "dft", "energy_above_hull_meV_per_atom": 17, "band_gap_eV": 3.66, "magnetic_order": "none"}, "notes_on_the_results": {"notes": ["With 2% less and more volume (steps of 0.02 in ln V), and the shape and atoms relaxed, the pressure changes by +0.29 and −0.24 GPa, which is a bulk modulus of 13.2 GPa. Each 1% of volume changes a by 0.46% and c by 0.09%.", "The r²SCAN+rVV10 gap changes by −20 meV when squeezed and by +20 meV when stretched, so dE/d ln V is 1.00 eV and dE/dP is −76.0 meV per GPa.", "The least direct gap changes by −19 meV when squeezed and by +19 meV when stretched, so its dE/d ln V is 0.95 eV and its dE/dP is −72.3 meV per GPa.", "A slope of under 1 eV in the volume is within the method's error, so even its sign is unsure.", "The remaining notes are on the crystal's structure and ground state.", "The crystal lies 17 meV per atom above another structure of this formula, one built by analogy with a form of LiGaCl₄, in space group P2_1/c."]}, "run_times": {"this_property": ["r²SCAN+rVV10 relaxation in a fixed cell, 7 runs (6 atoms, 245 k-points): from 5 s to 17 s (both of those: 3 steps) on 16 vCPUs, summing to 72 s.", "r²SCAN+rVV10 single point with band energies, 3 runs (6 atoms, 4×4×4 k-mesh): from 5 s (bands at 25 k-points) to 15 s (bands at 45 k-points) on 4 vCPUs (Intel Xeon), summing to 32 s.", "Together these used 21 vCPU-minutes."]}}